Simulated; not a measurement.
{"formula": "LaZnPO", "space_group": "P4/nmm", "property": "point defect", "of": {"defect": "Li on Zn's site"}, "method": {"name": "DD-RSH-CAM supercell at one k-point, with the atoms held where r²SCAN left them after a search in PBEsol, and corrected for its size", "program": "VASP 6.6.1, with our DFT code for the band gap and the permittivities, and pydefect 0.10.1 for the correction", "known_error": "Four deep acceptors' levels were 0.4 to 1.2 eV deeper than measured."}, "notes": ["Charges from +1 to −1 were calculated, in a supercell of 64 atoms whose images lie 11.4 Å apart. There, at one mean-value k-point, away from Γ, VASP relaxed eight defect structures with PBEsol, and then, with r²SCAN, the best at each charge that the defect held. A relaxation stops, often at its first step in the second functional, once it is predicted to gain under 4 meV more in the first or 8 meV in the second, and that gain is counted. One that runs out of steps may have up to 50 meV left. The size correction (after Kumagai and Oba) uses a static permittivity of 19 to 26 by axis.", "Only the nearest neighbours are listed, so longer bonds may be left out."], "caution": "Some of these results are doubtful; see the notes after them.", "structure": {"origin_choice": 2, "cell": {"a": 4.028, "c": 8.94}, "sites": [["La", "2c", 0.25, 0.25, 0.3608], ["Zn", "2a", 0.75, 0.25, 0], ["P", "2c", 0.25, 0.25, 0.8388], ["O", "2b", 0.75, 0.25, 0.5]], "relaxed_in": "r²SCAN", "starting_structure": "a calculated one from the Materials Project"}, "values": {"host_band_gap_eV": 1.74, "stable_charges": [0, -1], "transition_levels": [{"charges": "0/-1", "above_valence_band_eV": 0.02, "below_conduction_band_eV": 1.72, "kind": "shallow acceptor"}]}, "ground_state": {"method": "r²SCAN", "program": "our DFT code", "energy_above_hull_meV_per_atom": 0, "magnetic_order": "none"}, "notes_on_the_results": {"notes": ["VASP then ran DD-RSH-CAM on two of the defect's structures and on the perfect cell, with the atoms held. Those are the states that were stable in r²SCAN or might become so, and the hybrid hasn't tested any other charge. The valence-band top is the perfect cell's highest level, moved by r²SCAN's step from its k-point to the true top, and the gap of 1.7 eV is DD-RSH-CAM's by our DFT code. DD-RSH-CAM's share of exact exchange falls from 100% at short range to 12% at long range, which is the inverse of the crystal's electronic permittivity, and is half way between at 0.4 Å.", "As the Fermi level rises through the gap, the defect's charge goes from 0 to −1. (0/−1) is shallow: no deeper state of its hole was found, and a hydrogen-like model with a calculated band mass of 0.72 free-electron masses binds it by roughly 0.017 eV. No positive state was found to be stable in the gap.", "Counting from the valence-band top, the study from r²SCAN's energies, in HSE06's gap of 1.4 eV, has (0/−1) shallow, about 0.017 eV from the valence-band top by a hydrogen-like model.", "At a charge of −1, it has 4 P at 2.54 Å and 4 Zn at 2.78 Å, where Zn had 4 P at 2.48 Å and 4 Zn at 2.85 Å.", "In DD-RSH-CAM some of the charge is in a band at a charge of 0, so that state is left out.", "Much of the conduction-band bottom lies on La, whose 4f levels r²SCAN misplaces, so the defect's levels are less sure than usual.", "These further numbers aren't settled. A state at a charge of 0 isn't counted, since some of the charge is in a band. If it is counted, then by DD-RSH-CAM's own states, at 0 and −1, (0/−1) lies 0.27 eV above the valence-band top. The energy of so spread a hole depends on the cell. At its one k-point, the perfect crystal's highest filled level lies 0.10 eV below the valence-band top, and the hole gains up to 0.21 eV by exchange with itself.", "A shallow level's depth isn't the hybrid's own, since the model takes its mass and permittivity from the study in r²SCAN. In our tests on nine oxides of Zn, Cd or main-group metals, DD-RSH-CAM's gap was always wider than the measured one, by 0.7 eV on average. So this gap may be too wide, and levels may lie nearer one edge or both than is given.", "The remaining notes are on the crystal's structure and ground state.", "At its size, the gap in r²SCAN is typically 20 to 40% too narrow, by our tests, and can be under half the real one."]}, "run_times": {"this_property": ["Our DFT code, r²SCAN DFPT permittivity and Born charges with their ground state (8 atoms, 144 k-points, 486-point k-mesh for the density and further k-points of its own for the field's response): 32 s on 16 vCPUs (AMD EPYC).", "Our DFT code, RPA@r²SCAN dielectric matrix at one q-point with its ground state (8 atoms, 4 k-points, 1,302 empty bands, 150 eV screening cutoff): 11 s on 16 vCPUs (AMD EPYC).", "Our DFT code, DD-RSH-CAM single point (8 atoms, 147 k-points): 37 s on 16 vCPUs (AMD EPYC).", "Our DFT code, DD-RSH-CAM's screened stand-in single point with band energies (8 atoms, 147 k-points, bands at 2 k-points): 62 s on 16 vCPUs (AMD EPYC).", "Our DFT code, r²SCAN single point (8 atoms, 64 k-points): 7 s on 4 vCPUs (AMD EPYC).", "Our DFT code, HSE06 single point with band energies (8 atoms, 147 k-points, bands at 2 k-points): 52 s on 16 vCPUs (AMD EPYC).", "Our DFT code, r²SCAN single point with band energies (8 atoms, 128 k-points, bands at 4 k-points): 7 s on 4 vCPUs (AMD EPYC).", "Our DFT code, r²SCAN DFPT Γ-point phonons, permittivity and Born charges with their ground state (8 atoms, 144 k-points, 486-point k-mesh for the density and further k-points of its own for the field's response): 33 s on 16 vCPUs (AMD EPYC).", "pydefect, finite-size charge corrections, 8 runs: 2 s each on 4 vCPUs (AMD EPYC), summing to 16 s.", "Its runs, timed or not, include those on the perfect crystal, and the semilocal search for the defect's structures."]}}